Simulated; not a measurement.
{"formula": "Mg2Si", "space_group": "Fm-3m", "property": "relaxed structure and ground state", "method": {"name": "r²SCAN", "program": "VASP 6.6.1", "in_general": "The crystal is relaxed with density functional theory in VASP, a plane-wave PAW code, using r²SCAN, a meta-GGA functional, with spin. DFT starts from a learned potential's guess (PET-MAD or PET-OMat) where that lies near the starting structure, and from the starting structure too where the guess goes far. A few collinear magnetic orders are tried wherever a moment survives, and the relaxation keeps the starting symmetry unless such an order lowers it. All this is at 0 K, for perfectly ordered crystals, without zero-point energy, spin–orbit coupling, a Hubbard U or long-range dispersion forces. VASP gives the energies, forces and stresses, and our own optimiser moves the atoms and the cell, with the stress corrected for the finite cutoff."}, "values": {"volume_Å3_per_atom": 21.11, "density_g_per_cm3": 2.01, "formation_energy_eV_per_atom": -0.203, "cohesive_energy_eV_per_atom": 2.9, "band_gap_eV": 0.44, "least_direct_gap_eV": 2.49, "magnetic_order": "none"}, "structure": {"cell": {"a": 6.327}, "sites": [["Mg", "8c", 0.25, 0.25, 0.25], ["Si", "4a", 0, 0, 0]], "relaxed_in": "r²SCAN", "starting_structure": "a measured one from the Crystallography Open Database", "before_relaxation": {"space_group": "Fm-3m", "cell": {"a": 6.35}, "sites": [["Mg", "8c", 0.25, 0.25, 0.25], ["Si", "4a", 0, 0, 0]]}}, "measured": ["Measured at an unlisted temperature: a = 6.350 Å (Zeitschrift für Metallkunde 66, 605, 1975; COD 1537740). The relaxed volume is 1.1% smaller."], "notes_on_the_results": {"notes": ["Relaxed Mg₂Si: space group Fm-3m, 3 atoms in the primitive cell, 21.11 Å³ per atom, 2.01 g/cm³", "Neighbours: Mg has 4 Si at 2.74 Å and 6 Mg at 3.16 Å. Si has 8 Mg at 2.74 Å [cube].", "Formation energy: −0.203 eV per atom, from hcp Mg (space group P6_3/mmc) and Si (space group Fd-3m).", "Cohesive energy: 2.90 eV per atom, from free atoms. The elements' own are Mg 1.71, Si 4.67.", "Magnetism: no moments survive from a start with parallel spins.", "Band gap (r²SCAN): 0.44 eV, indirect, from Γ to X. The least direct gap is 2.49 eV, at X."]}, "run_times": {"this_calculation": ["VASP, r²SCAN single point, 2 runs (3 atoms): 15 s (4×4×4 k-mesh, spin-polarised, light settings) and 16 s (7×7×7 k-mesh) on 4 vCPUs (AMD EPYC).", "The learned potential PET-OMat, finite-difference Hessian to precondition DFT's relaxation (3 atoms): 11 s on 4 vCPUs (AMD EPYC).", "VASP, r²SCAN relaxation (3 atoms, 6×6×6 k-mesh, 3 steps): 33 s on 4 vCPUs (AMD EPYC).", "VASP, r²SCAN single point with band energies (3 atoms, 7×7×7 k-mesh, bands at 136 k-points): 48 s on 4 vCPUs (AMD EPYC).", "Together these used 8.2 vCPU-minutes."]}}